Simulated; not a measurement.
{"formula": "Sr3(Se2O5)(SeO3)Cl2", "space_group": "Pnma", "property": "spin–orbit splittings at the band edges", "method": {"name": "r²SCAN with spin–orbit coupling", "program": "dft", "known_error": "In our tests on 11 semiconductors with no atom heavier than tellurium, r²SCAN's split-off energies were typically 5% under the measured ones (in Carrier and Wei, arXiv:cond-mat/0403409), while its gaps are usually too narrow, and its spin splittings have had only one test against measurement (Sakano et al., arXiv:1205.3005)."}, "notes": ["The bands, and so the gap, were made self-consistent with spin–orbit coupling, with no atom moved.", "The crystal has an inversion, which with time reversal keeps every level twofold, so no band's spins are split.", "Coordinates of k are in the reciprocal axes of the conventional cell.", "The remaining notes are on the crystal's structure and ground state.", "The gap in r²SCAN is typically 20 to 30% too narrow, by our tests."], "structure": {"cell": {"a": 11.61, "b": 5.533, "c": 17.444}, "sites": [["Sr", "4c", 0.0392, 0.25, 0.1991], ["Sr", "4c", 0.3673, 0.25, 0.5132], ["Sr", "4c", 0.3702, 0.25, 0.0762], ["Se", "4c", 0.128, 0.25, 0.8968], ["Se", "4c", 0.2567, 0.25, 0.6934], ["Se", "4c", 0.4458, 0.25, 0.8347], ["Cl", "4c", 0.103, 0.25, 0.5002], ["Cl", "4c", 0.2553, 0.25, 0.3052], ["O", "4c", 0.2007, 0.25, 0.9813], ["O", "4c", 0.4038, 0.25, 0.7332], ["O", "8d", 0.0312, 0.0109, 0.676], ["O", "8d", 0.0346, 0.0157, 0.9122], ["O", "8d", 0.216, 0.5178, 0.1343]], "relaxed_in": "r²SCAN", "starting_structure": "a calculated one from the Materials Project"}, "values": {"r²SCAN_gap_without_the_coupling_eV": 3.99, "r²SCAN_gap_with_the_coupling_eV": 3.98, "valence_top_at": "near k = (0.33, 0.42, 0)", "conduction_bottom_at": "Γ", "valence_spin_splitting_meV": 0, "valence_spin_splitting_coefficient_α_eV_Å": 0, "conduction_spin_splitting_meV": 0, "conduction_spin_splitting_coefficient_α_eV_Å": 0}, "ground_state": {"method": "r²SCAN", "program": "dft", "energy_above_hull_meV_per_atom": 0, "magnetic_order": "none"}, "notes_on_the_results": {"notes": ["Without the coupling, neither edge is a threefold level that lies clear of the other bands, so no split-off energy is given."]}, "run_times": {"this_property": ["r²SCAN+SOC single point with band energies (64 atoms, 8 k-points, with a search for the band edges over many further k-points): 2.3 min on 16 vCPUs (Intel Xeon)."]}}